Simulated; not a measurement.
{"formula": "BaPt4P6", "space_group": "C2/c", "property": "relaxed structure and formation energy", "method": {"name": "r²SCAN", "program": "our DFT code", "known_error": "On compounds other than oxides and halides in our tests, it missed measured formation enthalpies by 0.06 eV per atom and volumes by 1.6% on average. Its competing phases and elements may have used any of our builds. Put on one zero, their energies agreed within 0.13 meV per atom in nine of ten, but about one magnetic run in fifty ended in another state."}, "notes": ["A learned potential took the relaxation's first steps, and DFT finished it. No distortion of lower symmetry was looked for, except any that an order of spins or orbitals brings, so the crystal may be unstable against one.", "The values with spin–orbit coupling rest on a further run, with no atom moved. All the others leave it out. In our tests on six compounds, our DFT code and VASP differed by 0.01 eV per atom on average in the coupling's effect on the formation energy.", "The hull is built from a list of measured and predicted phases of these elements, in the same method. Most of those were relaxed by a learned potential and then loosely by DFT, which in a few left the potential's cell as it was.", "In our tests the cohesive energies of 22 transition metals missed by 0.4 eV per atom on average, and a compound carries its elements' errors in proportion.", "A label such as Pt1 counts that element's sites, in the structure's order.", "The formation energy is relative to bcc Ba, fcc Pt and black P (measured enthalpies usually start from red P or else from white P, which lies higher).", "Our list of phases has no other structure of this formula, so none was compared."], "values": {"formation_energy_eV_per_atom": -0.91, "energy_above_hull_meV_per_atom": 3, "cohesive_energy_eV_per_atom": 5.01, "band_gap_eV": 0.71, "gap_is_direct": false, "least_direct_gap_eV": 0.88, "density_g_per_cm3": 9.39, "volume_Å3_per_atom": 17.73, "magnetic_order": "none", "formation_energy_with_spin_orbit_eV_per_atom": -0.893, "band_gap_with_spin_orbit_eV": 0.75, "least_direct_gap_with_spin_orbit_eV": 0.91, "dimensions_of_bonding": 3, "is_polar": false, "nearest_neighbours_Å": {"P–P": 2.21, "Pt–P": 2.37, "Ba–Pt": 2.84}, "neighbours": {"Ba": "6 Pt (2 at 2.84, 2 at 3.01 and 2 at 3.08 Å) and 2 P at 3.42 Å [2 more P at 3.53 Å]", "Pt1 and Pt3": "4 P at 2.37 to 2.45 Å and 2 Ba at 2.84 to 3.08 Å [PtP₄ square]", "Pt2": "6 P (4 at 2.42 and 2 at 2.45 Å) [PtP₆ octahedron, angles 83 to 97°]", "P1": "1 P at 2.23 Å, 3 Pt (1 at 2.42, 1 at 2.44 and 1 at 2.45 Å) and 1 Ba at 3.42 Å", "P2 and P3": "1 P at 2.21 to 2.22 Å and 3 Pt at 2.37 to 2.45 Å"}, "shortest_distances_of_other_pairs_Å": {"Pt–Pt": 3.6}, "lowest_mixture_of_other_formulas": [{"formula": "PtP2", "space_group": "Pa-3", "share_of_atoms": 0.455, "formation_energy_eV_per_atom": -0.794, "structure_is_from": "the Materials Project"}, {"formula": "BaPt2P3", "space_group": "P2_1/c", "share_of_atoms": 0.364, "formation_energy_eV_per_atom": -1.045, "structure_is_from": "the Materials Project"}, {"formula": "BaPt3P2", "space_group": "C2/m", "share_of_atoms": 0.182, "formation_energy_eV_per_atom": -0.947, "structure_is_from": "Alexandria"}], "energy_above_that_mixture_meV_per_atom": 3}, "structure": {"cell": {"a": 8.413, "b": 8.038, "c": 11.54, "beta": 90.49}, "sites": [["Ba", "4e", 0, 0.1055, 0.25], ["Pt", "4a", 0, 0, 0], ["Pt", "4b", 0, 0.5, 0], ["Pt", "8f", 0.2138, 0.206, 0.7501], ["P", "8f", 0.1079, 0.4773, 0.6945], ["P", "8f", 0.1382, 0.2461, 0.949], ["P", "8f", 0.2503, 0.366, 0.4479]], "relaxed_in": "r²SCAN", "before_relaxation": {"source": "a guess, made by putting other elements into another crystal's structure, and relaxing or resizing it with learned potentials", "space_group": "C2/c", "cell": {"a": 8.405, "b": 8.067, "c": 11.542, "beta": 90.52}, "sites": [["Ba", "4e", 0, 0.1105, 0.25], ["Pt", "4a", 0, 0, 0], ["Pt", "4b", 0, 0.5, 0], ["Pt", "8f", 0.2125, 0.2049, 0.7496], ["P", "8f", 0.1082, 0.477, 0.6942], ["P", "8f", 0.1372, 0.2464, 0.949], ["P", "8f", 0.2499, 0.3674, 0.4488]]}}, "notes_on_the_results": {"notes": ["Through their 4 P, Pt1 and Pt3 each share corners with 8 Pt (Pt–P–Pt 103 to 119°). Through its 6 P, Pt2 shares corners with 12 Pt (Pt–P–Pt 114 to 119°). That count leaves out Ba.", "The relaxed crystal is itself among the listed phases, one built by analogy with a form of SrPt₄P₆.", "No moments survive from a start with parallel spins.", "The band gap is indirect, from a point near k = (0.79, 0, 0.07) to a point near k = (0.52, 0, 0.03). At their nearest, the two edges' k-points lie 0.21 Å⁻¹ apart. The least direct gap lies at a point near k = (0.63, 0, −0.02). Here k is in the reciprocal axes of the conventional cell.", "At its size, the gap in r²SCAN is typically 20 to 40% too narrow, by our tests, and can be under half the real one."]}, "run_times": {"relaxation_and_ground_state": ["The learned potential PET-MAD, first guess at the structure, which DFT may not use (22 atoms): 15 s on 4 vCPUs (AMD EPYC).", "Our DFT code, r²SCAN single point, 3 runs (22 atoms): from 9 s (128 k-points) to 12 s (30 k-points, spin-polarised) on 16 vCPUs, summing to 31 s.", "Our DFT code, r²SCAN single point (22 atoms, 30 k-points): 25 s on 4 vCPUs (Intel Xeon).", "Our DFT code, r²SCAN relaxation (22 atoms, 50 k-points, 7 steps): 34 s on 16 vCPUs (Intel Xeon).", "Our DFT code, r²SCAN single point with band energies, 3 runs (22 atoms, 72 k-points): from 13 s (bands at 36 k-points) to 38 s (bands at 106 k-points) on 16 vCPUs (Intel Xeon), summing to 67 s.", "Our DFT code, r²SCAN+SOC single point with band energies (22 atoms, 30 k-points, bands at 15 k-points): 18 s on 16 vCPUs (AMD EPYC).", "Together these used 43 vCPU-minutes."]}}